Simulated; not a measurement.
{"formula": "AlHf3N2", "space_group": "P6_3/mmc", "property": "band gap", "method": {"name": "HSE06, without phonons or spin–orbit coupling", "program": "dft", "known_error": "In our tests HSE06 closed several narrow gaps, of up to 0.3 eV, and an optical one of 0.75 eV. A zero can also be false where the real crystal has a lower symmetry."}, "notes": ["The calculation keeps the crystal's symmetry, so it could miss a gap that needs orbitals or charges to order, or atoms to pair."], "values": {"band_gap_eV": 0.0}, "structure": {"cell": {"a": 3.17, "c": 19.639}, "sites": [["Al", "2b", 0, 0, 0.25], ["Hf", "2a", 0, 0, 0], ["Hf", "4f", "1/3", "2/3", 0.1344], ["N", "4f", "1/3", "2/3", 0.5654]], "relaxed_in": "r²SCAN", "starting_structure": "a calculated one, made by putting other elements into a structure from the Materials Project or the Crystallography Open Database and relaxing it with the learned potential PET-OMat"}, "ground_state": {"method": "r²SCAN", "program": "dft", "energy_above_hull_meV_per_atom": 31, "band_gap_eV": 0.0, "band_gap_with_spin_orbit_eV": 0.0, "magnetic_order": "none"}, "run_times": {"this_property": ["HSE06 single point with band energies (12 atoms, 162 k-points, bands at 8 k-points): 4.4 min on 16 vCPUs (AMD EPYC)."]}}